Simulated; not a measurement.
{"formula": "La3Ir2Zn", "space_group": "Pnma", "property": "plasma frequency and Fermi velocity", "method": {"name": "r²SCAN", "program": "The DFT code and BoltzTraP2 26.3.1", "known_error": "In our tests on 28 metals, its plasma frequencies missed the measured ones by 13% in the median and were mostly too high, most of all in the magnets Fe and FeSn, at 1.7 and 2.6 times the measured."}, "notes": ["BoltzTraP2 interpolated the bands from 1092 irreducible k-points. The sums over the Fermi surface are at 300 K, without spin–orbit coupling. The plasma frequency is Drude's, unscreened. All electrons are taken to have one mean free path λ, which isn't calculated. Correlations that make electrons heavier are left out."], "structure": {"cell": {"a": 12.323, "b": 4.122, "c": 12.014}, "sites": [["La", "4c", 0.0654, 0.25, 0.1265], ["La", "4c", 0.1923, 0.25, 0.8284], ["La", "4c", 0.3798, 0.25, 0.0775], ["Ir", "4c", 0.3198, 0.25, 0.488], ["Ir", "4c", 0.481, 0.25, 0.8177], ["Zn", "4c", 0.1295, 0.25, 0.3799]], "relaxed_in": "r²SCAN", "starting_structure": "a calculated one from the Alexandria database"}, "values": {"plasma_frequency_eV": 1.95, "rms_fermi_velocity_1e5_m_per_s": 2.15, "resistivity_times_mean_free_path_1e-16_ohm_m2": 30.2, "lowest_plasma_frequency_eV": 1.86, "highest_plasma_frequency_eV": 2.03, "resistivity_times_mean_free_path_along_best_axis_1e-16_ohm_m2": 26.4, "resistivity_times_mean_free_path_along_worst_axis_1e-16_ohm_m2": 33.2}, "ground_state": {"method": "r²SCAN", "program": "dft", "energy_above_hull_meV_per_atom": 24, "magnetic_order": "none"}, "notes_on_the_results": {"notes": ["The plasma frequency is 2.03 eV along b, 1.95 along c and 1.86 along a, with a root mean square of 1.95. On their own k-mesh, these sums have 0.80 states per eV and atom at the Fermi level.", "The resistivity times λ is 26.4 × 10⁻¹⁶ Ω m² along b, 31.9 along c and 33.2 along a, with a harmonic mean of 30.2."]}, "run_times": {"this_property": ["r²SCAN single point with band energies, 10 runs (24 atoms, 90 k-points): from 18 s (bands at 32 k-points) to 2.5 min (bands at 320 k-points) on 16 vCPUs, summing to 12 min.", "BoltzTraP2, band interpolation and Boltzmann transport, 5 runs (24 atoms): from 3 s (14 bands, 32 irreducible k-points) to 10 s (14 bands, 1,092 irreducible k-points) on 4 vCPUs (AMD EPYC), summing to 27 s.", "Together these used 3.3 vCPU-hours."]}}